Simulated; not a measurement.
{"material": "Pm-3m ScPt(111) on I4/mcm CoSn₂(110)", "family": "joints between two conductors", "design": {"substrate": "CoSn2", "film": "ScPt", "fit": 1}, "method": "One abrupt interface between two stoichiometric slabs in vacuum, at 0 K, with the film strained to the substrate. Indices are on the axes of each space group's standard setting. Each crystal was relaxed beforehand in r²SCAN+rVV10 in VASP. The learned potential PET-MAD ranked its faces and endings, and with D3 chose the arrangement, and but for magnetic metals and some other magnets set the film's thinning and inner displacements and each slab's far face, which DFT holds as they are. r²SCAN+rVV10 in our DFT code (PAW, 480 eV, dipole correction) relaxed up to 6 Å on each side of the interface, and the same atoms of each slab alone, for up to three pairs of endings. The values are those of the pair with the highest work of separation less the cost of its two cuts, which is the potential's less what the bare slabs gain in DFT.", "check_against_measurements": {"summary": "The works were compared with published values for 30 pairs. The 6 pairs of solid elements, whose values rest on estimated surface energies, were 0.27 J/m² off (root mean square), but the 24 of a metal on a carbide, nitride or boride, mostly measured as liquid drops and then raised by 28% (the median by which the solid metals' calculated surface energies exceed their liquids' measured surface tensions), were 1.3 J/m² too high on average, and their differences hardly beat predicting none (1.15 against 1.26 J/m²). The work functions of 41 faces, nearly all of elements, were 0.31 eV off, and 0.11 eV too low on average. Works between other compounds, and the distance, are unchecked. About a fifth of the library was added after this comparison: most of its magnets, ordered alloys and semimetals, every crystal of over 24 atoms, and those with Pr, Nd or a noble gas.", "properties": {"work of separation": {"bar": "missed, with an error in a change of 1.18 J/m², against a bar of 0.45 and 1.44 for predicting no change", "least_change_taken_as_resolved": "1.45 J/m²"}, "contact potential": {"bar": "missed, with an error in a change of 0.41 eV, against a bar of 0.30 and 0.82 for predicting no change", "least_change_taken_as_resolved": "0.45 eV"}}}, "warnings": ["Nothing tests how far the two crystals would react in time, or whether this interface could be grown. Other faces, endings or oxygen contents can give very different values."], "caution": "Some of these results are doubtful; see the notes after them.", "substrate": {"formula": "CoSn2", "space_group": "I4/mcm", "lattice_lengths_A": [6.29, 6.29, 5.416], "face": "(110)", "cells_in_the_ending": 1, "outer_planes_before_relaxing": "Sn, Co₂ at 0.7 Å, Sn at 1.5 Å, Sn₂ at 3.0 Å", "on_the_relaxed_bare_face": "each element's outermost atom lies at a depth of 0.0 Å for Sn and 0.9 Å for Co", "bare_work_function_eV": 4.5}, "film": {"formula": "ScPt", "space_group": "Pm-3m", "lattice_lengths_A": [3.282, 3.282, 3.282], "face": "(111)", "cells_in_the_ending": 1, "outer_planes_before_relaxing": "Sc, Pt at 0.9 Å, Sc at 1.9 Å, Pt at 2.8 Å", "on_the_relaxed_bare_face": "each element's outermost atom lies at a depth of 0.0 Å for Sc and 1.0 Å for Pt", "note": "The lattice lengths are the unstrained crystal's, and the bare levels the strained film's.", "bare_work_function_eV": 2.71}, "fit": "4 cells of ScPt(111) on 3 of CoSn₂(110), with [1-10] along [1-10], in 72.3 Å² and 110 atoms; the film is strained by +1.1% and −4.2% in the plane and +1.7% along its normal", "values": {"work_of_separation_J_per_m2": 2.34, "shortest_distance_across_A": 2.42, "contact_potential_eV": -1.79}, "standard_errors": {"work_of_separation_J_per_m2": 0.01, "contact_potential_eV": 0.81, "shortest_distance_across_A": 0.05}, "definitions": {"work_of_separation_J_per_m2": "The energy to part the interface into two relaxed slabs, with the film still strained.", "shortest_distance_across_A": "The shortest distance between an atom of the substrate and one of the film.", "contact_potential_eV": "The film's work function less the substrate's, on the bare faces that join.", "standard_errors": "Rough allowances for tied endings, a field in a slab, charge in r²SCAN's bands or a semimetal's gap on the k-mesh. They aren't statistical, and leave out the method's own error."}, "search": ["the learned potential PET-MAD, with D3's dispersion, relaxed 48 placings of 6 pairs of endings, and has a work of separation of 2.53 J/m² for this one", "CoSn₂ ends, before relaxing and in one cell of its face, in Sn, Co₂ at 0.7 Å, Sn at 1.5 Å, Sn₂ at 3.0 Å", "ScPt ends, before relaxing and in one cell of its face, in Sc, Pt at 0.9 Å, Sc at 1.9 Å, Pt at 2.8 Å"], "other_endings": ["in the same DFT with ScPt ending in Pt, Sc at 0.9 Å, Pt at 1.9 Å, Sc at 2.8 Å, which ranks 0.02 J/m² behind: contact potential −0.16 eV and work of separation 2.33 J/m², with a bare work function of 4.34 eV for ScPt and Pt–Co nearest across (its joined cell's furthest atom, of Sn, moved 1.93 Å; less sure, for a rearranged joined cell and the start of a reaction or of mixing)", "in the same DFT with CoSn₂ ending in Sn, Sn at 1.5 Å, Co₂ at 2.2 Å, Sn at 3.0 Å (the cut goes through a plane of Sn₂, and leaves it partly filled, with Sn), which ranks 0.10 J/m² behind: contact potential −1.77 eV and work of separation 2.18 J/m², with a bare work function of 4.49 eV for CoSn₂ and Sc–Co nearest across (its joined cell's furthest atom, of Sc, moved 1.74 Å; less sure, for a rearranged joined cell, a rearranged bare slab and the start of a reaction or of mixing)", "another pair of endings ties with the first, in this ranking or in the potential's alone, so its values could have come first"], "bonding": "shortest distance across 2.42 Å (Sc–Co, the film's atom first); contacts within 1.17 times their covalent radii and 0.7 Å of both atoms' shortest: Sc–Co 9.7 per nm² at 2.42–3.02 Å, Pt–Sn 5.5 per nm² at 2.69–3.02 Å, Sc–Sn 16.6 per nm² at 2.81–3.26 Å", "structure": {"cell_A": [[-7.598, 4.626, 0.0], [-0.426, -9.252, 0.0], [0.0, 0.0, 40.32]], "symbols": "Sn Sn Sn Co Co Sn Sn Sn Sn Co Co Sn Sn Sn Sn Co Co Sn Sn Sn Sn Co Co Sn Sn Sn Sn Co Co Sn Sn Sn Sn Co Co Sn Sn Sn Sn Co Co Sn Sn Sn Sn Co Co Sn Sn Sn Sn Co Co Sn Pt Sc Pt Sc Pt Sc Pt Sc Pt Sc Pt Sc Pt Sc Pt Sc Pt Sc Pt Sc Pt Sc Pt Sc Pt Sc Pt Sc Pt Sc Pt Sc Pt Sc Pt Sc Pt Sc Pt Sc Pt Sc Pt Sc Pt Sc Pt Sc Pt Sc Pt Sc Pt Sc Pt Sc", "substrate_atoms": 54, "positions_from_the_learned_potential_A": [[-0.82, -2.67, 7.44], [-5.79, 0.36, 7.44], [-3.31, -1.16, 8.86], [-0.7, -1.15, 9.75], [-2.11, -3.47, 9.75], [-7.11, 1.16, 10.38], [-4.56, -0.39, 11.89], [-2.06, -1.92, 11.89], [-7.11, 1.16, 13.36], [-2.11, -3.47, 14.1], [-0.7, -1.16, 14.1], [-3.32, -1.17, 14.94], [-0.78, -2.69, 16.25], [-5.86, 0.44, 16.21], [-3.4, -1.29, 18.16], [-0.72, -1.18, 18.35], [-2.01, -3.54, 18.44], [-7.17, 1.2, 19.26], [-3.64, -7.29, 7.44], [-1.01, -8.89, 7.44], [-6.12, -5.78, 8.86], [-3.52, -5.78, 9.75], [-4.5, 1.16, 9.75], [-2.33, -8.09, 10.38], [-6.95, 4.23, 11.89], [-4.45, 2.71, 11.89], [-1.9, 1.16, 13.36], [-4.5, 1.16, 14.1], [-3.52, -5.78, 14.1], [-6.11, -5.77, 14.95], [-3.14, 1.9, 16.28], [-1.06, -8.86, 16.29], [-6.03, -5.67, 18.25], [-3.39, -5.99, 18.56], [-4.53, 1.16, 18.33], [-1.85, 1.06, 19.47], [-6.03, -2.67, 7.44], [-3.4, -4.27, 7.44], [-0.92, -5.78, 8.86], [-5.91, -1.15, 9.75], [-7.32, -3.47, 9.75], [-4.72, -3.47, 10.38], [-2.17, -5.02, 11.89], [-7.26, -1.92, 11.89], [-4.72, -3.47, 13.36], [-7.32, -3.47, 14.1], [-5.91, -1.16, 14.1], [-0.93, -5.79, 14.83], [-5.97, -2.72, 16.37], [-3.5, -4.27, 16.42], [-0.93, -5.83, 17.74], [-6.01, -0.98, 18.28], [-7.39, -3.48, 18.46], [-6.16, -2.26, 20.35], [-4.09, -6.13, 32.88], [-5.04, 0.86, 32.43], [-6.24, 3.17, 31.18], [-4.04, -6.05, 30.36], [-5.02, 0.9, 29.46], [-6.2, 3.23, 28.44], [-4.0, -5.98, 27.51], [-4.98, 0.95, 26.55], [-6.15, 3.3, 25.38], [-3.98, -5.97, 24.62], [-4.98, 1.08, 23.66], [-6.01, 3.49, 22.46], [-3.82, -5.99, 21.82], [-4.71, 0.84, 20.72], [-7.89, -3.81, 32.88], [-1.24, -1.45, 32.43], [-2.45, 0.86, 31.18], [-7.84, -3.74, 30.36], [-1.22, -1.41, 29.46], [-2.4, 0.92, 28.44], [-7.8, -3.67, 27.51], [-1.18, -1.36, 26.55], [-2.37, 0.97, 25.55], [-7.8, -3.65, 24.6], [-1.05, -1.3, 23.62], [-2.38, 0.93, 22.71], [-7.97, -3.61, 21.83], [-1.37, -1.56, 20.74], [-3.88, -1.5, 32.88], [-5.25, -3.76, 32.43], [-6.46, -1.46, 31.18], [-3.83, -1.42, 30.36], [-5.23, -3.72, 29.46], [-6.41, -1.39, 28.44], [-3.79, -1.36, 27.51], [-5.19, -3.67, 26.55], [-6.37, -1.32, 25.67], [-3.72, -1.3, 24.68], [-5.16, -3.6, 23.86], [-6.4, -1.27, 22.95], [-3.86, -1.47, 21.97], [-3.95, -3.98, 19.88], [-7.68, 0.81, 32.88], [-1.46, -6.08, 32.43], [-2.66, -3.77, 31.18], [-7.63, 0.89, 30.36], [-1.43, -6.04, 29.46], [-2.61, -3.71, 28.44], [-7.58, 0.95, 27.51], [-1.4, -5.98, 26.55], [-2.58, -3.67, 25.65], [-7.56, 1.03, 24.72], [-1.4, -5.95, 23.67], [-2.57, -3.65, 22.86], [-7.44, 1.13, 22.03], [-1.28, -5.59, 20.72]], "relaxed_positions_A": [[-0.82, -2.67, 7.44], [-5.79, 0.36, 7.44], [-3.31, -1.16, 8.86], [-0.7, -1.15, 9.75], [-2.11, -3.47, 9.75], [-7.11, 1.16, 10.38], [-4.56, -0.39, 11.89], [-2.06, -1.92, 11.89], [-7.11, 1.16, 13.36], [-2.11, -3.47, 14.1], [-0.7, -1.16, 14.1], [-3.32, -1.18, 14.95], [-0.8, -2.67, 16.27], [-5.85, 0.44, 16.21], [-3.39, -1.28, 18.14], [-0.69, -1.15, 18.39], [-2.0, -3.54, 18.51], [-7.13, 1.25, 19.24], [-3.64, -7.29, 7.44], [-1.01, -8.89, 7.44], [-6.12, -5.78, 8.86], [-3.52, -5.78, 9.75], [-4.5, 1.16, 9.75], [-2.33, -8.09, 10.38], [-6.95, 4.23, 11.89], [-4.45, 2.71, 11.89], [-1.9, 1.16, 13.36], [-4.5, 1.16, 14.1], [-3.52, -5.78, 14.1], [-6.11, -5.76, 14.96], [-3.14, 1.91, 16.29], [-1.06, -8.86, 16.29], [-6.02, -5.65, 18.2], [-3.39, -5.98, 18.6], [-4.54, 1.18, 18.35], [-1.89, 1.06, 19.51], [-6.03, -2.67, 7.44], [-3.4, -4.27, 7.44], [-0.92, -5.78, 8.86], [-5.91, -1.15, 9.75], [-7.32, -3.47, 9.75], [-4.72, -3.47, 10.38], [-2.17, -5.02, 11.89], [-7.26, -1.92, 11.89], [-4.72, -3.47, 13.36], [-7.32, -3.47, 14.1], [-5.91, -1.16, 14.1], [-0.93, -5.79, 14.84], [-5.98, -2.71, 16.38], [-3.47, -4.27, 16.45], [-0.92, -5.84, 17.75], [-6.0, -0.97, 18.31], [-7.42, -3.5, 18.49], [-6.23, -2.26, 20.36], [-4.08, -6.13, 32.94], [-5.03, 0.86, 32.49], [-6.24, 3.16, 31.23], [-4.03, -6.05, 30.42], [-5.01, 0.89, 29.51], [-6.19, 3.23, 28.5], [-3.99, -5.99, 27.57], [-4.97, 0.95, 26.6], [-6.14, 3.28, 25.48], [-3.98, -5.99, 24.64], [-4.97, 1.03, 23.7], [-6.0, 3.46, 22.5], [-3.8, -6.03, 21.77], [-4.72, 0.75, 20.72], [-7.88, -3.82, 32.94], [-1.23, -1.46, 32.49], [-2.44, 0.85, 31.23], [-7.83, -3.74, 30.42], [-1.21, -1.42, 29.51], [-2.39, 0.91, 28.5], [-7.79, -3.68, 27.57], [-1.17, -1.36, 26.6], [-2.35, 0.95, 25.62], [-7.8, -3.66, 24.64], [-1.05, -1.31, 23.64], [-2.4, 0.88, 22.73], [-7.98, -3.7, 21.83], [-1.4, -1.6, 20.75], [-3.87, -1.51, 32.94], [-5.25, -3.77, 32.49], [-6.45, -1.46, 31.23], [-3.82, -1.43, 30.42], [-5.22, -3.73, 29.51], [-6.4, -1.4, 28.5], [-3.78, -1.36, 27.57], [-5.19, -3.68, 26.6], [-6.33, -1.3, 25.73], [-3.71, -1.32, 24.69], [-5.17, -3.62, 23.92], [-6.43, -1.29, 22.99], [-3.92, -1.58, 21.96], [-4.0, -3.96, 19.92], [-7.67, 0.81, 32.94], [-1.45, -6.08, 32.49], [-2.65, -3.78, 31.23], [-7.62, 0.88, 30.42], [-1.42, -6.04, 29.51], [-2.6, -3.71, 28.5], [-7.58, 0.95, 27.57], [-1.39, -5.99, 26.6], [-2.56, -3.69, 25.69], [-7.57, 1.02, 24.74], [-1.44, -6.02, 23.61], [-2.58, -3.68, 22.88], [-7.44, 1.11, 22.02], [-1.31, -5.51, 20.66]], "largest_force_eV_per_A": 0.054}, "notes_on_the_results": {"warnings": ["The joined cell has rearranged, moving an atom of Sn in CoSn₂ by 2.2 Å and an atom of Sc in ScPt by 1.5 Å, and another search could end elsewhere.", "The crystals have begun to react or mix, and the values include that. These atoms have lost at least half of their shortest bonds to their own crystal, and are bonded to the other: 1 Sn of CoSn₂ (from Sn to Pt) and 1 Sc of ScPt (from Pt to Co)."]}, "run_times": ["structure search with the learned potential PET-MAD and D3 (110 atoms): 283 s on 16 vCPUs (AMD EPYC).", "r²SCAN+rVV10 relaxation of a slab in our DFT code, 7 runs (54 to 110 atoms): 82 to 346 s each on 16 vCPUs (Intel Xeon).", "r²SCAN+rVV10 single point of a slab in our DFT code, 7 runs (54 to 110 atoms): 79 to 484 s each on 16 vCPUs (Intel Xeon)."]}